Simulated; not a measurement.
{"formula": "SrLa3Pt8", "space_group": "R3m", "property": "Bader charges", "method": {"name": "r²SCAN, with Bader's analysis of the density", "program": "our DFT code", "known_error": "In our tests on over 100 crystals, our DFT code's and VASP's mean charges of an element differed by 0.01 e in the median, and by about 0.3 e at most, in perchlorates, where our DFT code's match a calculation with all the electrons."}, "notes": ["A Bader charge is not an oxidation state: in a salt it's usually smaller, and in an alloy it also counts how the atoms share the space.", "Our own script averages the atoms' charges, and gives any maximum of the density on a bond between two like atoms of a non-metal or metalloid to those atoms.", "Electrons between the atoms, as in an electride, count as an atom's unless the density has a maximum there.", "The values leave out spin–orbit coupling."], "structure": {"cell": {"a": 5.53, "c": 27.086}, "sites": [["Sr", "3a", 0, 0, 0], ["La", "3a", 0, 0, 0.124], ["La", "3a", 0, 0, 0.5017], ["La", "3a", 0, 0, 0.6277], ["Pt", "3a", 0, 0, 0.3134], ["Pt", "3a", 0, 0, 0.8132], ["Pt", "9b", 0.1659, 0.8341, 0.3971], ["Pt", "9b", 0.1672, 0.8328, 0.896]], "relaxed_in": "r²SCAN", "starting_structure": "a calculated one from the Alexandria database"}, "values": {"mean_charges_e": {"Sr": 1.34, "La": 1.55, "Pt": -0.75}, "mean_basin_volumes_Å3": {"Sr": 16.2, "La": 19.7, "Pt": 20.5}}, "ground_state": {"method": "r²SCAN", "program": "our DFT code", "energy_above_hull_meV_per_atom": 2, "magnetic_order": "none"}, "run_times": {"this_property": ["Our DFT code, r²SCAN single point with Bader charges (12 atoms, 392 k-points): 55 s on 4 vCPUs (AMD EPYC)."]}}